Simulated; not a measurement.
{"title": "Diffusion of Na through Nb₂N, by Nb vacancies", "series": ["Guests in Nb₂N, on the Nb site", "Na in conducting nitrides, on a metal's site"], "method": "Plane-wave PAW DFT in our DFT code, in a neutral periodic cell of the ideal crystal, of fixed size, at 0 K, with no zero-point energy or spin–orbit coupling. The learned potentials PET-MAD-S 1.6 and PET-OMat-S 1.0 proposed starting structures, and give none of the values. r²SCAN relaxed them with quicker settings: a 2×2×2 k-mesh, a smearing of 0.2 eV, coarser grids, larger cores for a host's late metals, and plane waves that fade out around 390 eV. r²SCAN's energies are single points at those structures, on a 6×6×6 mesh (interpolated from a coarser one) with that cutoff at 510 eV and a search for lower electronic and magnetic states, and are extrapolated from a smearing of 0.1 eV to none. PBEsol, RPBE and optB86b-vdW gave single points on the coarse mesh, with spin only where r²SCAN has moments and with those structures stretched to each one's own lattice, and take r²SCAN's correction for the mesh.", "search": "As the barrier was high, each potential led a search of its own. In the one that is kept, the potential found 23 forms and tried 101 paths between them. Over both, r²SCAN made 40 relaxations, screened the saddles that could matter by single points, and made 44 climbing-image elastic bands, from bent starts. No saddle's vibrations were calculated. The search allows one vacancy, within 5.5 Å of the guest, and at most one host atom on a wrong site, so it leaves out clusters of vacancies. This is diffusion through the perfect lattice, while in a real film grain boundaries are often much faster.", "definitions": "The migration barrier is the highest saddle of the lowest path found on which the guest can travel without end, over the defect's lowest form. The pair has to travel as a whole, so the vacancy must also get round the guest, or leave it and come back. A binding energy is positive where the two attract. The activation energies are the highest saddle over the lone guest on its site, with and without the cost of making the vacancy, and hold at low temperature while few guests are paired. But where a vacancy costs less than the binding energy, most guests on these sites are paired in equilibrium, so the one with equilibrium vacancies counts from the pair, and equals the migration barrier. Clusters aren't allowed for. A guest that prefers another sort of site has to pay that difference too. A removed host atom goes to a reservoir at either of two limits. Each is where the host meets that pure element (body-centred cubic Nb; N₂ gas) or, if that comes first, where the other element's vacancies cost nothing. Each method has its own limits, which are named as in r²SCAN. These are outer bounds, which ignore antisites, the host's other compounds and any that the guest would form. A relaxation volume is by how much the defect would swell the crystal at a fixed shape (which the bulk modulus also assumes), and directions are on the conventional cell's three axes.", "known_errors": "Against measurements, the main method's activation energies with equilibrium vacancies, taken at a pure element's chemical potential or midway between the two and not at these records' narrower limits, were 51% off on average (2.25 eV, and at worst 101% too high, for Mo in MoSi₂) for 10 cases in TiC, ZrC, NbC, NiAl, MoSi₂, TiSi₂, CoSi₂ and TiN, and 9 were too high. That misses our mark for the values. The other functionals erred alike. The cell's size and the search's limits explain a part. The rest, which wasn't tested, is probably that real samples are off stoichiometry, and diffuse by clusters of defects or along boundaries. So diffusion in a real film may be many decades faster. The barrier wasn't checked apart from the other terms. In tests, a final mesh 1.6 times as dense moved 9 barriers by 0.01 eV on average (0.4% of their size, and 0.03 eV at most), and 21 vacancies' formation energies by 0.03 eV on average (1.4% of their size, and 0.13 eV at most). Cells of twice the size moved 14 barriers by 0.09 eV on average (3.0% of their size, and 0.39 eV at most), and 12 vacancies' formation energies by 0.07 eV on average (2.3% of their size, and 0.29 eV at most). VASP in our DFT code's place moved 7 barriers by 0.01 eV on average (0.3% of their size, and 0.02 eV at most), and 4 vacancies' formation energies by 0.01 eV on average (0.3% of their size, and 0.02 eV at most). The search can miss a lower path or form. Of 53 routes that a test searched again, twice as hard and with other potentials, 4 ended with a saddle or a resting form over 0.1 eV lower, and 2 with one that much higher, by up to 23% of the barrier. Binding energies are less sure in proportion. The denser mesh moved 7 of them by 0.03 eV on average (9% of their size, and 0.06 eV at most), and the larger cells moved 10 by 0.04 eV (10%, and 0.14 eV at most).", "host": {"name": "Nb₂N", "structure": "ε-Fe₂N type, a hexagonal metal with half its octahedral holes filled", "space_group": "P-31m (162)", "r²SCAN lattice constants, Å": [5.304, 5.304, 4.977], "r²SCAN bulk modulus, GPa": 270, "supercell": "108 sites, at least 11.72 Å from their images", "formation energy, eV per atom": {"r²SCAN": -1.05, "PBEsol": -1.07, "RPBE": -0.81, "optB86b-vdW": -1.05}, "r²SCAN mean Bader charges, e": {"Nb": 0.89, "N": -1.78}, "r²SCAN chemical potentials, in eV from the pure elements'": {"Nb-rich": {"Nb": 0.0, "N": -3.15}, "N-rich": {"Nb": -1.58, "N": 0.0}}}, "values": {"migration barrier, eV": {"r²SCAN": 3.61, "PBEsol": 3.69, "RPBE": 3.45, "optB86b-vdW": 3.55}, "vacancy's formation energy, eV": {"against pure Nb": {"r²SCAN": 2.93, "PBEsol": 3.18, "RPBE": 2.66, "optB86b-vdW": 3.1}, "Nb-rich": {"r²SCAN": 2.93, "PBEsol": 3.18, "RPBE": 2.66, "optB86b-vdW": 3.1}, "N-rich": {"r²SCAN": 1.35, "PBEsol": 1.58, "RPBE": 1.44, "optB86b-vdW": 1.52}}, "activation energy with equilibrium vacancies, eV": {"Nb-rich": {"r²SCAN": 6.15, "PBEsol": 6.46, "RPBE": 5.71, "optB86b-vdW": 6.26}, "N-rich": {"r²SCAN": 4.57, "PBEsol": 4.86, "RPBE": 4.49, "optB86b-vdW": 4.68}}, "binding energy of the lowest pair, eV": {"r²SCAN": 0.39, "PBEsol": 0.41, "RPBE": 0.4, "optB86b-vdW": 0.39}, "activation energy at a fixed concentration of vacancies, eV": {"r²SCAN": 3.22, "PBEsol": 3.28, "RPBE": 3.05, "optB86b-vdW": 3.16}, "r²SCAN binding energy of a pair 4.98 Å apart, partly with the quicker settings, eV": 0.01, "the path's highest hop that moves the guest": {"in which": "the guest moves 2.77 Å", "its top over the lowest pair, eV": {"r²SCAN": 1.6, "PBEsol": 1.52, "RPBE": 1.41, "optB86b-vdW": 1.5}}, "directions": "That barrier is for travel within the (0 0 1) plane or any equivalent. A vacancy that goes further than 5.5 Å from the guest wasn't tried, and might open more directions at that barrier.", "migration barrier in all three dimensions (an upper bound), eV": {"r²SCAN": 3.96, "PBEsol": 3.96, "RPBE": 3.77, "optB86b-vdW": 3.84}, "agreement": "r²SCAN, PBEsol, RPBE and optB86b-vdW put the migration barrier from 3.45 to 3.69 eV, a spread of 7% of r²SCAN's value."}, "rates": {"about": "Each is log₁₀ of a rate in s⁻¹, as ν exp(−E/kT) with that functional's energy. ν is 4.3 THz, the frequency in a sine-shaped well of the limiting hop's r²SCAN height, length and mass. That leaves out the entropy and the number of equivalent hops, which can add two or more decades, and an error of 0.1 eV is 0.75 decades at 400 °C.", "one pair's passages over the highest saddle": {"100 °C": {"r²SCAN": -36.1, "PBEsol": -37.3, "RPBE": -34.0, "optB86b-vdW": -35.3}, "400 °C": {"r²SCAN": -14.4, "PBEsol": -15.0, "RPBE": -13.2, "optB86b-vdW": -14.0}, "800 °C": {"r²SCAN": -4.3, "PBEsol": -4.7, "RPBE": -3.6, "optB86b-vdW": -4.0}}}, "the lowest form, in r²SCAN": {"form": "The guest is on a site of Nb, 0.19 Å from its centre. Empty site: Nb (2.8 Å from the guest).", "guest's nearest atoms' distances, Å": {"N": [2.24, 2.27, 2.27]}, "guest's Bader charge, e": 0.78, "guest's Bader volume, Å³": 7.2, "guest's moment, μB": 0.0, "relaxation volume, Å³": -3.0, "atoms around the guest (x y z from it, Å)": "N -0.95 1.65 1.18; N 1.76 0.10 -1.42; N -0.97 -1.48 -1.42; Nb -0.07 -2.99 -0.15; Nb 2.62 -1.43 -0.15; Nb 0.84 1.65 2.37; Nb -1.85 0.09 2.37; Nb -2.70 -1.45 -0.16; Nb 2.61 1.62 -0.17; Nb 0.82 -1.42 -2.61; Nb -0.05 3.14 -0.10; Nb -2.70 1.61 -0.10; Nb 0.87 1.60 -2.66; Nb -1.82 0.05 -2.66"}, "the highest saddle, in r²SCAN": {"on a hop in which": "an atom of Nb moves 2.97 Å", "that atom's nearest atoms' distances, Å": {"N": [2.02, 2.4], "Nb": [2.58]}, "guest's nearest atoms' distances, Å": {"N": [2.23, 2.24, 2.31]}, "guest's Bader charge, e": 0.78, "guest's Bader volume, Å³": 6.9, "guest's moment, μB": 0.0, "relaxation volume, Å³": 0.9, "atoms around the guest (x y z from it, Å)": "N -0.99 1.55 1.27; N 1.74 -0.09 -1.41; N -1.03 -1.61 -1.30; Nb 2.55 -1.50 -0.06; Nb -0.15 3.01 -0.02; Nb 0.77 1.52 2.48; Nb 0.84 1.39 -2.57; Nb -1.85 -0.06 2.43; Nb 0.76 -1.62 -2.49; Nb -0.14 -3.09 -0.03; Nb -2.74 1.49 0.03; Nb 0.80 -1.62 2.56; Nb -1.86 -0.09 -2.54; Nb -2.75 -1.57 -0.02"}, "path": {"about": "Energies here are r²SCAN's with the quicker settings, over form A, which is the lowest with the final ones. These hops can be repeated without end, and each round advances the guest by 2.65 Å along [1 1 0] on average.", "forms": {"A": {"energy, eV": 0.0, "form": "The guest is on a site of Nb, 0.19 Å from its centre. Empty site: Nb (2.8 Å from the guest)."}, "B": {"energy, eV": 0.42, "form": "The guest is on a site of Nb, 0.11 Å from its centre. Empty site: Nb (3.0 Å from the guest)."}, "C": {"energy, eV": 0.4, "form": "The guest is on a site of Nb, 0.11 Å from its centre. Empty site: Nb (3.0 Å from the guest)."}, "D": {"energy, eV": 0.45, "form": "The guest is on a site of Nb, 0.03 Å from its centre. Empty site: Nb (5.3 Å from the guest)."}, "E": {"energy, eV": 0.53, "form": "The guest is on a site of Nb, 0.1 Å from its centre. Empty site: Nb (3.0 Å from the guest)."}, "F": {"energy, eV": 0.68, "form": "The guest is on a site of Nb, 0.14 Å from its centre. Empty site: Nb (2.9 Å from the guest)."}}, "hops": [{"from": "A", "to": "B", "in which": "an atom of Nb moves 3.09 Å", "top, eV": 3.42}, {"from": "B", "to": "C", "in which": "the guest moves 2.85 Å", "top, eV": 1.46}, {"from": "C", "to": "D", "in which": "an atom of Nb moves 2.97 Å", "top, eV": 3.56}, {"from": "D", "to": "E", "in which": "an atom of Nb moves 2.98 Å", "top, eV": 3.57}, {"from": "E", "to": "F", "in which": "an atom of Nb moves 2.88 Å", "top, eV": 3.04}, {"from": "F", "to": "F", "in which": "the guest moves 2.77 Å", "top, eV": 1.57}, {"from": "F", "to": "E", "in which": "an atom of Nb moves 2.88 Å", "top, eV": 3.04}, {"from": "E", "to": "D", "in which": "an atom of Nb moves 2.98 Å", "top, eV": 3.57}, {"from": "D", "to": "C", "in which": "an atom of Nb moves 2.97 Å", "top, eV": 3.56}, {"from": "C", "to": "B", "in which": "the guest moves 2.85 Å", "top, eV": 1.46}, {"from": "B", "to": "A", "in which": "an atom of Nb moves 3.09 Å", "top, eV": 3.42}, {"from": "A", "to": "A", "in which": "the guest moves 2.66 Å", "top, eV": 0.63}]}, "run_times": ["r²SCAN relaxation of the perfect supercell, in our DFT code (108 atoms): 61 s on 16 vCPUs (AMD EPYC).", "r²SCAN single points at the full cutoff, on the fine mesh with a search for lower electronic states, and on the coarse mesh, in our DFT code, 2 runs (107 to 108 atoms): 606 to 679 s each on 16 vCPUs (AMD EPYC).", "single points in PBEsol, RPBE, optB86b-vdW, in our DFT code, 2 runs (107 to 108 atoms): 134 to 146 s each on 8 vCPUs (AMD EPYC).", "relaxations of a reference crystal or molecule in each functional, in our DFT code, 8 runs (1 to 9 atoms): 7 to 87 s each on 8 vCPUs (AMD EPYC).", "a search for forms and paths with the learned potential PET-OMat-S 1.0, which only proposes structures (107 atoms): 645 s on 8 vCPUs (AMD EPYC).", "a stretch of the search for the lowest path, which is many r²SCAN relaxations and elastic bands, in our DFT code, 2 runs (107 atoms): 404 to 575 s each on one H100.", "a search for forms and paths with the learned potential PET-MAD-S 1.6, which only proposes structures (107 atoms): 521 s on 8 vCPUs (Intel Xeon).", "r²SCAN single points at the full cutoff, on the fine mesh with a search for lower electronic states, and on the coarse mesh, in our DFT code, 9 runs (107 to 108 atoms): 32 to 56 s each on one H100.", "single points in PBEsol, RPBE, optB86b-vdW, in our DFT code, 2 runs (107 to 108 atoms): 10 to 42 s each on one H100.", "a search for single sites' forms with the learned potential PET-OMat-S 1.0, which only proposes structures, 2 runs (107 to 108 atoms): 46 to 229 s each on 4 vCPUs (AMD EPYC, Intel Xeon).", "r²SCAN relaxations of one site, in our DFT code, 2 runs (107 to 108 atoms): 112 to 442 s each on 8 vCPUs (AMD EPYC, Intel Xeon 6975P-C)."]}